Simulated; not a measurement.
{"formula": "ZrAuSn2", "space_group": "P4/mmm", "property": "Mössbauer parameters", "of": {"nucleus": "197Au"}, "method": {"name": "r²SCAN", "program": "dft", "known_error": "Those of linear gold(I) were 11 to 38% too small, and those of square-planar gold(III) up to 1.9 mm/s off, most of all where the measured one is near zero."}, "notes": ["Spin–orbit coupling is left out, which can move the gradients at and beside Au and Sn. In our tests it moved some heavy elements' by next to nothing, and Bi's in Bi₂Se₃ by over half.", "The remaining notes are on the crystal's structure and ground state.", "r²SCAN puts grey tin, the reference for Sn, about 0.1 eV per atom too far below white tin, the metal (against the real difference in Mehl et al., arXiv:2010.07168). So a metal's formation energy can be about 0.1 eV too high for each Sn atom, as our fit to measured intermetallics also finds, with a wide scatter. That changes its energy above the hull only where elemental Sn is a competing phase."], "values": {"sites": {"Au": {"isomer_shift_mm_per_s": null, "quadrupole_splitting_mm_per_s": 1.47, "Vzz_1e21_V_per_m2": 13.8, "asymmetry": 0, "Vzz_axis": "along c"}}}, "structure": {"cell": {"a": 4.578, "c": 4.056}, "sites": [["Zr", "1a", 0, 0, 0], ["Au", "1c", 0.5, 0.5, 0], ["Sn", "2e", 0, 0.5, 0.5]], "relaxed_in": "r²SCAN", "starting_structure": "a calculated one from the Alexandria database"}, "ground_state": {"method": "r²SCAN", "program": "dft", "energy_above_hull_meV_per_atom": 129, "magnetic_order": "none"}, "notes_on_the_results": {"notes": ["The parameters are for atoms at rest. Velocities are for the γ ray of 77.3 keV. The splitting has the sign of eQVzz, for the ground level's tabulated quadrupole moment Q of +547 mb (Stone, IAEA, INDC(NDS)-0833, 2021).", "At Au the isomer shift comes out as +2.31 mm/s.", "By Löwdin's projections in the DFT code, Au's d orbitals hold 9.65 electrons, and dxy + dx²−y² − (dxz + dyz)/2 − dz² is −0.03, with z along the axis of Vzz. These counts move charge from anions to cations, so they compare only between sites with like neighbours, and to about 0.03 electron. A positive imbalance makes Vzz more positive, but uneven p orbitals, which aren't counted, often outweigh it.", "The isomer shift is against a source in Pt, from the density at the nucleus by a straight line that is fitted to the measured shifts of 12 sites. It misses those by nearly a fifth of their range, so the shift isn't given as a value."]}, "run_times": {"this_property": ["r²SCAN single point with electric field gradients (4 atoms, 11,560 k-points): 57 s on 4 vCPUs (Intel Xeon).", "r²SCAN single point with electric field gradients on a coarser k-mesh as a check (4 atoms, 4,536 k-points): 53 s on 4 vCPUs (Intel Xeon).", "r²SCAN single point (4 atoms, 2,592 k-points): 46 s on 4 vCPUs (Intel Xeon).", "Together these used 10 vCPU-minutes."]}}